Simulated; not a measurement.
{"formula": "WCrP2", "space_group": "Pmc2_1", "property": "altermagnetism and spin splitting", "method": {"name": "r²SCAN", "program": "dft", "known_error": "Its classing of a given order agreed with a second analysis for all 137 antiferromagnets in our tests, so it is as sure as the calculated order and structure."}, "notes": ["The values leave out spin–orbit coupling.", "The remaining notes are on the crystal's structure and ground state.", "r²SCAN puts the magnetic metals Cr, Fe and Co too low in energy beside many of their compounds, so one that has been made can seem unstable, most of all where that element is among its competing phases.", "r²SCAN can give a metal moments that are too large, or that the real one lacks, and can choose the wrong order."], "caution": "The crystal's structure or ground state is in some doubt; see the notes after the results.", "structure": {"cell": {"a": 3.215, "b": 6.143, "c": 5.561}, "sites": [["W", "2a", 0, 0.0537, 0], ["Cr", "2b", 0.5, 0.44, 0.0129], ["P", "2a", 0, 0.3263, 0.3175], ["P", "2b", 0.5, 0.1964, 0.6926]], "relaxed_in": "r²SCAN", "starting_structure": "a calculated one from the Materials Project"}, "values": {"is_altermagnet": false, "largest_spin_moment_within_a_sphere_μB": 1.83, "best_other_order_less_best_altermagnet_meV_per_magnetic_atom": -59}, "ground_state": {"method": "r²SCAN", "program": "dft", "energy_above_hull_meV_per_atom": 78, "magnetic_order": "antiferromagnetic"}, "notes_on_the_results": {"notes": ["In the calculated order, spins are parallel out to 2.88 Å, and opposed in all of the Cr–Cr pairs at 3.21 Å and in all at 4.31 Å. The real crystal's pattern can be another.", "It isn't an altermagnet, since a translation takes one spin's atoms to the other's, which makes the two spins' bands the same at every k-point. Of the orders that were searched, the best altermagnet lies 59 meV per Cr higher. That compares the best order of each sort on the structure and k-points of the search's rougher runs, and so leaves out what each gains by relaxing.", "The remaining notes are on the crystal's structure and ground state.", "The crystal lies 78 meV per atom above another structure of this formula, one from our own calculations in space group P6_3/mmc.", "Against the structure on which the magnetic orders were first compared, the lowest one's relaxation strains the crystal by up to 1.9% and shifts atoms by up to 0.05 Å."]}}